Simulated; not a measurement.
{"formula": "Cs3I2F", "space_group": "Cmcm", "property": "electric field gradients and quadrupole couplings", "method": {"name": "r²SCAN+rVV10", "program": "dft", "known_error": "In our tests on 74 crystals, 83 quadrupole couplings of various elements lay typically 10% from the measured ones, and within 25% four times in five, though small ones can be far off."}, "notes": ["The gradients are for atoms at rest. Vzz is the tensor's principal value of largest size. A coupling is the size of eQVzz/h, for the isotope's tabulated quadrupole moment Q (Stone, IAEA, INDC(NDS)-0833, 2021). A site's number counts its element's sites in the structure's order.", "Spin–orbit coupling is left out, which can move the gradients at and beside I. In our tests it moved some heavy elements' by next to nothing, and Bi's in Bi₂Se₃ by over half.", "The remaining notes are on the crystal's structure and ground state.", "The gap of a halide in r²SCAN+rVV10 is typically 25 to 35% too narrow, by our tests.", "With spin–orbit coupling a gap in r²SCAN+rVV10 is usually too narrow, so it needn't be nearer the real one than the gap without."], "caution": "Some of these results are doubtful; see the notes after them.", "structure": {"cell": {"a": 4.819, "b": 25.782, "c": 8.559}, "sites": [["Cs", "4c", 0, 0.2058, 0.25], ["Cs", "8f", 0, 0.4148, 0.0111], ["I", "4c", 0, 0.007, 0.25], ["I", "4c", 0, 0.8242, 0.25], ["F", "4c", 0, 0.6491, 0.25]], "relaxed_in": "r²SCAN+rVV10", "starting_structure": "a calculated one from the Alexandria database"}, "values": {"sites": {"Cs1": {"Vzz_1e21_V_per_m2": -13.5, "asymmetry": 0.92, "isotope": "133Cs", "quadrupole_coupling_size_MHz": 1.12, "highest_NQR_line_MHz": 0.218}, "Cs2": {"Vzz_1e21_V_per_m2": -6.05, "asymmetry": 0.22, "isotope": "133Cs", "quadrupole_coupling_size_MHz": 0.501, "highest_NQR_line_MHz": 0.107}, "I1": {"Vzz_1e21_V_per_m2": -5.89, "asymmetry": 0.17, "Vzz_axis": "along c", "isotope": "127I", "quadrupole_coupling_size_MHz": 97.9, "highest_NQR_line_MHz": 29.2}, "I2": {"Vzz_1e21_V_per_m2": 5.45, "asymmetry": 0.24, "Vzz_axis": "along c", "isotope": "127I", "quadrupole_coupling_size_MHz": 90.7, "highest_NQR_line_MHz": 26.9}, "F": {"Vzz_1e21_V_per_m2": -0.129, "asymmetry": 0.92}}}, "ground_state": {"method": "r²SCAN+rVV10", "program": "dft", "energy_above_hull_meV_per_atom": 40, "magnetic_order": "none"}, "notes_on_the_results": {"notes": ["By Löwdin's projections, I1's p orbital along the axis of Vzz holds 1.80 electrons, and the two across it 1.77 each on average; I2's p orbital along the axis of Vzz holds 1.79 electrons, and the two across it 1.80 each on average. These counts move charge from anions to cations, so they compare only between sites with like neighbours, and to about 0.03 electron. In our tests an imbalance of under 0.2 electron followed the gradient poorly.", "Where the asymmetry is near 1, Vzz's sign and axis say little."]}, "run_times": {"this_property": ["r²SCAN+rVV10 single point with electric field gradients (12 atoms, 135 k-points): 16 s on 16 vCPUs (Intel Xeon).", "r²SCAN+rVV10 single point (12 atoms, 135 k-points): 24 s on 16 vCPUs (Intel Xeon).", "Together these used 11 vCPU-minutes."]}}